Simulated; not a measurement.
{"series": "The resistance of grain boundaries in Ta (bcc): symmetric tilt about [-111]", "what_changes": "the tilt angle, which is 0° on (110). A member keeps its usual name, which may be another description of the same boundary.", "about": "These values are gathered from the members' own records, and the series may have further members that aren't given here. A pair of members is compared in the methods that have both. The methods disagree on it if two put it in opposite orders, each by more than any stated margin, and it's otherwise too close to tell if one is within that margin. Signs are counted likewise. A percentage is null where the mean size is within the margin. Agreement between methods doesn't show that they're right.", "quantities": [{"quantity": "the specific resistance at 300 K, in fΩ m²", "methods_and_checks": ["Landauer transmission from plane-wave DFT, in r²SCAN, PBEsol, LAK (the meta-GGA of Lebeda, Aschebrock and Kümmel) and PBEsol+SOC (with spin–orbit coupling), across one flat, ordered boundary that r²SCAN relaxed from potentials' proposals. The resistance leaves out the perfect crystals' ballistic one. This method missed its lab check. As a share of what measured polycrystals show for each boundary crossed, which is itself uncertain by up to twofold, the median resistance of clean coincidence boundaries was about 90% in Al, 20% in Cu and 20% in Ni. Against less certain measurements it was about 50% in Au and 80% in Mo. Aluminium's coherent twin resisted 9 times as much as in its one measurement, in each of two programs. Earlier studies by this method missed too, as real boundaries in bulk metals resisted more than the calculated ones."], "members": [{"member": "Σ57 (871)[-111] symmetric tilt boundary, at 13.2°", "r²SCAN": 0.455, "PBEsol": 0.428, "LAK": 0.486, "PBEsol+SOC": 0.437}, {"member": "Σ43 (761)[-111] symmetric tilt boundary, at 15.2°", "note": "The bicrystal in which it was searched was distorted even in its grains' middles, so thicker grains may have another form.", "r²SCAN": 0.499, "PBEsol": 0.469, "LAK": 0.538, "PBEsol+SOC": 0.479}, {"member": "Σ31 (651)[-111] symmetric tilt boundary, at 17.9°", "note": "The bicrystal in which it was searched was distorted even in its grains' middles, so thicker grains may have another form.", "r²SCAN": 0.526, "PBEsol": 0.494, "LAK": 0.571, "PBEsol+SOC": 0.505}, {"member": "Σ21 (541)[-111] symmetric tilt boundary, at 21.8°", "r²SCAN": 0.575, "PBEsol": 0.544, "LAK": 0.623, "PBEsol+SOC": 0.557}, {"member": "Σ39 (752)[-111] symmetric tilt boundary, at 32.2°", "r²SCAN": 0.747, "PBEsol": 0.696, "LAK": 0.821, "PBEsol+SOC": 0.71}, {"member": "Σ7 (321)[-111] symmetric tilt boundary, at 38.2°", "r²SCAN": 0.696, "PBEsol": 0.651, "LAK": 0.752, "PBEsol+SOC": 0.664}, {"member": "Σ49 (853)[-111] symmetric tilt boundary, at 43.6°", "r²SCAN": 0.773, "PBEsol": 0.722, "LAK": 0.834, "PBEsol+SOC": 0.731}, {"member": "Σ19 (532)[-111] symmetric tilt boundary, at 46.8°", "note": "The bicrystal in which it was searched was distorted even in its grains' middles, so thicker grains may have another form.", "r²SCAN": 0.662, "PBEsol": 0.622, "LAK": 0.715, "PBEsol+SOC": 0.632}, {"member": "Σ37 (743)[-111] symmetric tilt boundary, at 50.6°", "note": "Its disturbed atoms lie in separate layers, or spread over more than 9 Å, so it may include a fault beside the named boundary, and its values are those of the whole. The bicrystal in which it was searched was distorted even in its grains' middles, so thicker grains may have another form. An atom moved by 0.2 Å in the last relaxation, so this form differs from the bicrystal's.", "r²SCAN": 0.574, "PBEsol": 0.546, "LAK": 0.609, "PBEsol+SOC": 0.557}, {"member": "Σ61 (954)[-111] symmetric tilt boundary, at 52.7°", "note": "The bicrystal in which it was searched was distorted even in its grains' middles, so thicker grains may have another form.", "r²SCAN": 0.525, "PBEsol": 0.503, "LAK": 0.557, "PBEsol+SOC": 0.514}, {"member": "Σ3 (112)[1-10] symmetric tilt boundary, at 60.0°", "r²SCAN": 0.356, "PBEsol": 0.346, "LAK": 0.371, "PBEsol+SOC": 0.356}], "agreement": {"margin": 0.02, "all methods": {"on_each_member's_sign": {"agree": 11, "disagree": 0}, "on_each_pair's_order": {"agree": 51, "disagree": 0, "too_close_to_tell": 4}}, "PBEsol against r²SCAN": {"on_each_member's_sign": {"agree": 11, "disagree": 0}, "on_each_pair's_order": {"agree": 53, "disagree": 0, "too_close_to_tell": 2}, "mean_difference": -0.0334, "mean_absolute_difference_as_percent_of_the_mean_size": 5.7, "mean_absolute_difference_in_changes_between_members_as_percent_of_their_mean_size": 9.6}, "LAK against r²SCAN": {"on_each_member's_sign": {"agree": 11, "disagree": 0}, "on_each_pair's_order": {"agree": 51, "disagree": 0, "too_close_to_tell": 4}, "mean_difference": 0.0445, "mean_absolute_difference_as_percent_of_the_mean_size": 7.7, "mean_absolute_difference_in_changes_between_members_as_percent_of_their_mean_size": 12.8}, "PBEsol+SOC against r²SCAN": {"on_each_member's_sign": {"agree": 11, "disagree": 0}, "on_each_pair's_order": {"agree": 53, "disagree": 0, "too_close_to_tell": 2}, "mean_difference": -0.0224, "mean_absolute_difference_as_percent_of_the_mean_size": 3.9, "mean_absolute_difference_in_changes_between_members_as_percent_of_their_mean_size": 9.3}}}]}